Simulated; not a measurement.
{"formula": "Zn5Te4S", "space_group": "Imm2", "property": "point defect", "of": {"defect": "F on Te's site", "site": ["Te", "4d", 0, 0.3048, 0.2916]}, "method": {"name": "r²SCAN+rVV10 supercell at one k-point, searched from several starting structures in PBEsol, corrected for its size, and set against HSE06's band edges", "program": "VASP 6.6.1, with our DFT code for the band edges and the permittivity, and pydefect 0.10.1 for the correction"}, "notes": ["Charges from +1 to −1 were calculated, in a supercell of 50 atoms whose images lie 10.3 Å apart. There, at one mean-value k-point, away from Γ, VASP relaxed 13 defect structures with PBEsol, and then, with r²SCAN+rVV10, the best at each charge that the defect held. A relaxation stops, often at its first step in the second functional, once it is predicted to gain under 4 meV more in the first or 8 meV in the second, and that gain is counted. One that runs out of steps may have up to 50 meV left. The size correction (after Kumagai and Oba) uses a static permittivity of 10.1 to 10.5 by axis. Of two sites it is on the one that is lowest at a charge of +1, by 0.01 eV in PBEsol. Its other charges were started only there, and on another site its levels may differ.", "F₂ is taken as no richer than at 1000 K and 1 bar, and all else is at 0 K.", "Only the nearest neighbours are listed, so longer bonds may be left out.", "The remaining notes are on the crystal's structure and ground state.", "The gap in r²SCAN+rVV10 is typically 20 to 30% too narrow, by our tests.", "With spin–orbit coupling a gap in r²SCAN+rVV10 is usually too narrow, so it needn't be nearer the real one than the gap without."], "values": {"host_band_gap_eV": 1.97, "stable_charges": [1, -1], "transition_levels": [{"charges": "+1/-1", "above_valence_band_eV": 1.11, "below_conduction_band_eV": 0.85}], "formation_energy_with_fermi_level_at_valence_band_top_eV": {"+1": 0.69, "0": 2.27, "-1": 2.92}, "formation_energy_with_fermi_level_in_mid_gap_eV": 1.68, "growth_for_these_energies": {"favours_the_defect": "most", "chemical_potentials_from_elements_at_0_K_eV": {"F": -3.93, "Te": -1.07}, "in_equilibrium_with": ["the phases into which the crystal would decompose, in its place", "elemental Zn", "solid ZnTe from the Materials Project", "solid ZnF₂ from the Materials Project"]}, "capture_of_a_carrier": {"charge_before": 0, "captures": "electron", "zero_phonon_line_eV": 1.31, "relaxation_energy_eV": 0.62, "mean_phonon_energy_meV": 18, "huang_rhys_factor": 34.1, "classical_barrier_to_nonradiative_capture_eV": 0.19, "emission_peak_if_radiative_eV": 0.69, "emission_width_at_300_K_eV": 0.43}}, "structure": {"cell": {"a": 4.204, "b": 21.059, "c": 5.909}, "sites": [["Zn", "2a", 0, 0, 0], ["Zn", "4d", 0, 0.2007, 0.0522], ["Zn", "4d", 0, 0.4113, 0.0535], ["Te", "4d", 0, 0.0953, 0.2894], ["Te", "4d", 0, 0.3048, 0.2916], ["S", "2b", 0, 0.5, 0.2928]], "relaxed_in": "r²SCAN+rVV10", "starting_structure": "a calculated one, made by putting other elements into a structure from the Materials Project or the Crystallography Open Database and relaxing it with the learned potential PET-OMat"}, "ground_state": {"method": "r²SCAN+rVV10", "program": "our DFT code", "energy_above_hull_meV_per_atom": 30, "magnetic_order": "none"}, "notes_on_the_results": {"notes": ["Aligned by the mean electrostatic potential, HSE06's valence-band top lies 0.25 eV below r²SCAN+rVV10's, and its conduction-band bottom 0.24 eV above r²SCAN+rVV10's, whose gap is 1.47 eV with the supercell's settings. These values leave out spin–orbit coupling, which narrows the ground state's gap by 0.16 eV. Unless it is said below, a deep level stays put while those edges move, so its depth changes by that edge's shift.", "The level (+1/−1) takes more than one electron at once (negative U), and there the charge 0 lies 0.46 eV higher.", "At a charge of +1, it has 2 Zn at 1.99 Å, where Te had 4 Zn at 2.61 to 2.65 Å (of which 2 Zn are now 3.44 to 3.82 Å away), and lies 0.8 Å off the site. At a charge of −1, it has 3 Zn at 1.96 to 2.78 Å, where Te had 4 Zn at 2.61 to 2.65 Å (of which 1 Zn is now 3.12 Å away), and lies 1.3 Å off the site, and 2 Zn atoms have moved 0.8 to 0.9 Å towards the defect's site.", "These energies put the crystal 30 meV per atom above its competing phases of other formulas, which is within the functional's error, so it is taken as level with them, which narrows the chemical potentials' range or fixes them.", "At a charge of 0 the defect can capture an electron from the conduction-band bottom, which frees 1.31 eV. The atoms then move, by 6.9 amu^½ Å in mass-weighted distance, and give 0.62 eV to phonons, so the emission peaks at 0.69 eV. Of that relaxation, 0.08 eV is the correction for the cell's size, mostly for the ions' polarisation beyond it. The motion and its forces are only those within the cell. By the forces that set off that motion, the phonons' mean energy is 18 meV, and so the Huang–Rhys factor is 34. That makes the band 0.25 eV wide at half its height in the cold, and 0.43 eV at 300 K. The two states' parabolas cross 0.19 eV up, which is the classical barrier to capture without light. Any error in HSE06's gap passes into these energies. This capture is at the level (0/−1), 0.65 eV above the valence-band top and 1.31 eV below the conduction-band bottom. That isn't among the levels above, since the state at a charge of 0 misses being stable by 0.46 eV where it comes nearest. In that state, with one unpaired electron and 53% of the atoms' spin on two Zn and one Te, it has 3 Zn at 2.03 to 2.71 Å, where Te had 4 Zn at 2.61 to 2.65 Å (of which 1 Zn is now 3.08 Å away), and lies 0.9 Å off the site, and 2 Zn atoms have moved 0.5 to 0.7 Å off their sites. Stiff modes rule the phonons' mean energy, so the Huang–Rhys factor is a lower bound. In our tests in GaN, this method's emission peaks were 0.15 to 0.9 eV too low."], "on_the_method": {"known_error": "Twenty donors' levels were 0.15 eV from measured ones on average, but the seven deeper than 0.1 eV were 0.4 off and the worst 1.4; formation energies were 0.5 eV off for Schottky and Frenkel pairs, nearly all in halides, and a like calculation of neutral oxygen vacancies was 0.8 eV off."}}, "run_times": {"this_property": ["Our DFT code, r²SCAN single point, 2 runs (10 atoms): 11 s (40 k-points) and 23 s (200 k-points) on 4 vCPUs (AMD EPYC).", "Our DFT code, r²SCAN single point with band energies, 3 runs (10 atoms): from 10 s (40 k-points, bands at 8 k-points) to 23 s (40 k-points, bands at 60 k-points) on 4 vCPUs, summing to 46 s.", "Our DFT code, HSE06 single point with band energies (10 atoms, 48 k-points, bands at 1 k-point): 91 s on 16 vCPUs (AMD EPYC).", "Our DFT code, r²SCAN DFPT Γ-point phonons, permittivity and Born charges with their ground state (10 atoms, 64 k-points, 432-point k-mesh for the density and further k-points of its own for the field's response): 7.2 min on 4 vCPUs (Intel Xeon Platinum 8488C).", "pydefect, finite-size charge corrections, 16 runs: 2 to 3 s each on 4 vCPUs (AMD EPYC), summing to 36 s.", "Its runs, timed or not, include those on the perfect crystal, and any on an element, but not those behind its hull of competing phases."]}}